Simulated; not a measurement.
{"formula": "Y6PdSi2", "space_group": "P-62m", "property": "electric field gradients and quadrupole couplings", "method": {"name": "r²SCAN", "program": "our DFT code", "known_error": "In our tests on 74 crystals, none a known magnet or with a U, 83 quadrupole couplings lay typically 10% from the measured ones, but small ones can be far off, and in four salts with nearly degenerate d orbitals Fe's Mössbauer splittings were mostly 1.6 to 3 times too large."}, "notes": ["The gradients are for atoms at rest. Vzz is the tensor's principal value of largest size. A coupling is the size of eQVzz/h, for the isotope's tabulated quadrupole moment Q (Stone, IAEA, INDC(NDS)-0833, 2021). A site's number counts its element's sites in the structure's order.", "The gradient at Pd is what is left of large parts that cancel. In our repeats of gradients over 0.3 × 10²¹ V/m² that passed our other checks, our DFT code's and VASP's sizes differed by over a quarter at 3 of 36 sites of Pd and 12 of 55 of Pt.", "The gradients are those of the magnetic state, whose order, uneven filling of the orbitals or slight distortion can give a site a gradient or an asymmetry that the structure's symmetry forbids. Where it makes a site's atoms differ, the largest is given. An NQR line leaves out the hyperfine field of that order, which would split it.", "The remaining notes are on the crystal's structure and ground state.", "r²SCAN can give a metal moments that are too large, or that the real one lacks, and can choose the wrong order."], "caution": "Some of these results are doubtful; see the notes after them.", "values": {"sites": {"Y1": {"Vzz_1e21_V_per_m2": 1.73, "asymmetry": 0.17}, "Y2": {"Vzz_1e21_V_per_m2": 1.02, "asymmetry": 0.83}, "Pd": {"Vzz_1e21_V_per_m2": 10.6, "asymmetry": 0.0, "Vzz_axis": "along c", "isotope": "105Pd", "quadrupole_coupling_size_MHz": 170, "highest_NQR_line_MHz": 50.9}, "Si": {"Vzz_1e21_V_per_m2": 1.09, "asymmetry": 0.0}}}, "structure": {"cell": {"a": 7.965, "c": 4.188}, "sites": [["Y", "3f", 0.4083, 0, 0], ["Y", "3g", 0.7408, 0, 0.5], ["Pd", "1a", 0, 0, 0], ["Si", "2d", "1/3", "2/3", 0.5]], "relaxed_in": "r²SCAN", "starting_structure": "a calculated one from the Open Quantum Materials Database"}, "ground_state": {"method": "r²SCAN", "program": "our DFT code", "energy_above_hull_meV_per_atom": 72, "magnetic_order": "ferromagnetic"}, "notes_on_the_results": {"notes": ["By Löwdin's projections, Pd's d orbitals hold 9.25 electrons, and dxy + dx²−y² − (dxz + dyz)/2 − dz² is +0.02, with z along the axis of Vzz. These counts move charge from anions to cations, so they compare only between sites with like neighbours, and to about 0.03 electron. A positive imbalance makes Vzz more positive, but uneven p orbitals, which aren't counted, often outweigh it.", "At Y1, Y2 and Si, a coarser mesh of k-points may change the gradient by up to a quarter, or by 0.04 × 10²¹ V/m² where it is small.", "Where the asymmetry is near 1, Vzz's sign and axis say little."]}, "run_times": {"this_property": ["Our DFT code, r²SCAN single point with electric field gradients, 2 runs (9 atoms, spin-polarised): 59 s (960 k-points) and 79 s (2,420 k-points) on 16 vCPUs.", "Our DFT code, r²SCAN single point (9 atoms, 576 k-points, spin-polarised): 27 s on 16 vCPUs (AMD EPYC).", "Together these used 44 vCPU-minutes."]}}